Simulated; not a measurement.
{"conductor": "Hf (hcp)", "boundary": "(11-25)[1-100] symmetric tilt boundary", "disorientation_deg": 65, "series": ["The resistance of grain boundaries in Hf (hcp): symmetric tilt about [1-100]", "The resistance of the (11-25)[1-100] symmetric tilt boundary in hcp conductors"], "method": "Landauer transmission at zero bias between two semi-infinite perfect crystals, from plane-wave PAW DFT in our DFT code, in r²SCAN, PBEsol, LAK (the meta-GGA of Lebeda, Aschebrock and Kümmel) and PBEsol+SOC (with spin–orbit coupling), all on one structure. The junction's potential comes from a slab of 130 atoms, with about 15 Å or more of each crystal, k-points that span 38 Å or more, a Gaussian smearing of 0.1 eV and no search for lower electronic states. Each crystal's potential comes from a bulk run of its own. The plane waves fade out smoothly around 330 eV in r²SCAN, 300 eV in PBEsol, 570 eV in LAK and 300 eV in PBEsol+SOC. The conductance per area, G, is averaged over the electrons' energies at 300 K, with the atoms at rest, and is summed over 624 inequivalent k-points in r²SCAN, which the program refined. With G₁ and G₂ the perfect crystals' ballistic conductances, the specific resistance is 1/G − (1/G₁ + 1/G₂)/2, a formula that takes the arriving electrons' directions to be randomised. 1 fΩ m² is 10⁻¹⁵ Ω m². In r²SCAN, PBEsol, LAK and PBEsol+SOC we left out the program's second self-consistent run, at 300 K and on refined k-points.", "structure_found_by": "The clean boundary is flat, ordered and at 0 K. 10,273 trials on interatomic potentials, ranked by the learned potential PET-MAD, proposed its forms. r²SCAN relaxed the best in a periodic bicrystal, whose boundaries are about 14 Å apart, and this is the lowest that ended soundly, or the simplest that ties with it. It was then set between two perfect crystals at r²SCAN's lattice, which were held at the offset of that bicrystal's grains, and r²SCAN relaxed the 26 Å between them again, in a slab with about 7 Å or more of each.", "tests": "On 15 ordered grain boundaries in 11 conductors, 25 Å of each crystal in the slab changed the resistance by at most 0.5%. Relaxing a region about 10 Å thicker around each of those boundaries changed its resistance by at most 2%. As a second code, SIESTA with TBtrans repeated 200 of our smaller ordered boundaries in PBEsol, on the same structures and by the same formula. Of those, 95 had a guest, and 183 were drawn at random. It gave no result on 2 more. Our DFT code's whole resistance differed from SIESTA's by a median 1.3%, and by at most 20%.", "lab_check": "This method missed its lab check. As a share of what measured polycrystals show for each boundary crossed, which is itself uncertain by up to twofold, the median resistance of clean coincidence boundaries was about 90% in Al, 20% in Cu and 20% in Ni. Against less certain measurements it was about 50% in Au and 80% in Mo. Aluminium's coherent twin resisted 9 times as much as in its one measurement, in each of two programs. Earlier studies by this method missed too, as real boundaries in bulk metals resisted more than the calculated ones.", "doubts": ["Some of these results are doubtful; see the notes after them."], "results": {"r²SCAN": {"specific_resistance_fOhm_m2": 2.96, "conductance_per_fOhm_m2": 0.2116, "perfect_crystal's_ballistic_conductance_per_fOhm_m2": 0.565, "percent_of_channels_reflected": 62.5, "program's_estimate_of_the_k_sum's_error_in_the_conductance_percent": 0.8}, "PBEsol": {"specific_resistance_fOhm_m2": 2.74, "conductance_per_fOhm_m2": 0.2243, "perfect_crystal's_ballistic_conductance_per_fOhm_m2": 0.584, "percent_of_channels_reflected": 61.6, "program's_estimate_of_the_k_sum's_error_in_the_conductance_percent": 0.7}, "LAK": {"specific_resistance_fOhm_m2": 3.23, "conductance_per_fOhm_m2": 0.1974, "perfect_crystal's_ballistic_conductance_per_fOhm_m2": 0.545, "percent_of_channels_reflected": 63.8, "program's_estimate_of_the_k_sum's_error_in_the_conductance_percent": 0.8}, "PBEsol+SOC": {"specific_resistance_fOhm_m2": 2.81, "conductance_per_fOhm_m2": 0.219, "perfect_crystal's_ballistic_conductance_per_fOhm_m2": 0.57, "percent_of_channels_reflected": 61.6, "program's_estimate_of_the_k_sum's_error_in_the_conductance_percent": 0.9}}, "range_across_methods_as_percent_of_their_mean": 16.6, "resistivity_that_one_such_boundary_across_a_line_every_10_nm_would_add_uOhm_cm": {"r²SCAN": 29.6, "PBEsol": 27.4, "LAK": 32.3, "PBEsol+SOC": 28.1}, "copper_calculated_likewise": {"boundary": "Σ5 (210)[001] symmetric tilt boundary", "specific_resistance_fOhm_m2": {"r²SCAN": 0.142, "PBEsol": 0.14, "LAK": 0.146}, "this_boundary's_over_that": {"r²SCAN": 21, "PBEsol": 20, "LAK": 22}}, "the_boundary": {"about": "In r²SCAN, for the clean boundary in the periodic bicrystal. A bond joins atoms within 3.84 Å. An atom is disturbed if its neighbours lie, as a root mean square, over a tenth of the shortest bond from their places in either grain. The grains are distorted even in their middles, so the bicrystal's two boundaries interact. ", "lattice_constants_A": [3.198, 3.198, 5.047], "energy_J_m2": 0.902, "excess_volume_A3_per_A2": 0.15, "repeat's_area_A2": 52.4, "the_boundary's_plane_is": "a mirror", "disturbed_atoms_per_nm2": 30.5, "net_bonds_missing_per_nm2": 9.5, "shortest_distances_A": {"bicrystal": {"Hf–Hf": 2.82}, "bulk": {"Hf–Hf": 3.13}}}, "its_electrons": {"method": "r²SCAN", "percent_reflected_at_0.15_eV_below_the_Fermi_level_at_it_and_0.15_eV_above": [62, 62, 64]}, "structure": {"repeat_in_the_plane_A": [[5.54, 0.0, 0.0], [-2.77, 9.4555, 0.0]], "lower_crystal": {"fills_the_heights_below_A": 0.927, "vectors_A": [[5.54, 0.0, 0.0], [2.77, 9.4555, 0.0], [2.77, 1.3524, 0.8535]], "atoms_A": [["Hf", 4.617, 2.026, 6.689], ["Hf", 6.463, 3.372, 4.555]]}, "atoms_between_A": [["Hf", -1.838, 7.421, 1.139], ["Hf", 1.85, 3.364, 1.576], ["Hf", 0.923, 8.771, 1.999], ["Hf", -0.912, 4.716, 2.411], ["Hf", 0.923, 0.667, 2.851], ["Hf", 1.837, 6.068, 3.253], ["Hf", 3.695, 2.012, 3.688], ["Hf", -0.93, 7.44, 4.149], ["Hf", 0.926, 3.365, 4.57], ["Hf", 1.866, 8.772, 4.987], ["Hf", 3.677, 4.728, 5.367], ["Hf", 1.849, 0.662, 5.864], ["Hf", 0.954, 6.073, 6.226], ["Hf", 4.614, 2.019, 6.652], ["Hf", -1.825, 7.456, 7.208], ["Hf", 1.852, 3.382, 7.567], ["Hf", 0.89, 8.778, 7.962], ["Hf", -0.895, 4.732, 8.27], ["Hf", 0.927, 0.66, 8.889], ["Hf", 1.752, 6.114, 9.202], ["Hf", 3.7, 2.013, 9.577], ["Hf", -0.921, 7.498, 10.418], ["Hf", 0.928, 3.435, 10.606], ["Hf", 1.879, 8.777, 10.921], ["Hf", 3.652, 4.694, 11.102], ["Hf", 1.764, 0.743, 11.966], ["Hf", 1.263, 6.147, 12.237], ["Hf", 4.558, 2.132, 12.403], ["Hf", 0.876, 8.759, 13.804], ["Hf", 1.981, 3.511, 13.804], ["Hf", -1.946, 7.677, 13.804], ["Hf", -0.84, 4.796, 13.804], ["Hf", 4.558, 2.132, 15.205], ["Hf", 1.263, 6.147, 15.371], ["Hf", 1.764, 0.743, 15.642], ["Hf", 3.652, 4.694, 16.506], ["Hf", 1.879, 8.777, 16.687], ["Hf", 0.928, 3.435, 17.002], ["Hf", -0.921, 7.498, 17.19], ["Hf", 3.7, 2.013, 18.031], ["Hf", 1.752, 6.114, 18.406], ["Hf", 0.927, 0.66, 18.719], ["Hf", -0.895, 4.732, 19.338], ["Hf", 0.89, 8.778, 19.646], ["Hf", 1.852, 3.382, 20.041], ["Hf", -1.825, 7.456, 20.4], ["Hf", 4.614, 2.019, 20.956], ["Hf", 0.954, 6.073, 21.382], ["Hf", 1.849, 0.662, 21.744], ["Hf", 3.677, 4.728, 22.241], ["Hf", 1.866, 8.772, 22.621], ["Hf", 0.926, 3.365, 23.038], ["Hf", -0.93, 7.44, 23.459], ["Hf", 3.695, 2.012, 23.92], ["Hf", 1.837, 6.068, 24.355], ["Hf", 0.923, 0.667, 24.757], ["Hf", -0.912, 4.716, 25.197], ["Hf", 0.923, 8.771, 25.609], ["Hf", 1.85, 3.364, 26.032], ["Hf", -1.838, 7.421, 26.469]], "upper_crystal": {"fills_the_heights_above_A": 26.681, "vectors_A": [[-5.54, 0.0, 0.0], [-2.77, -9.4555, 0.0], [-2.77, -1.3524, 0.8535]], "atoms_A": [["Hf", -1.847, 7.43, 20.493], ["Hf", -3.693, 6.083, 18.359]]}}, "notes_on_the_results": {"doubts": ["Few or none of the search's random starts led straight to this form, so a lower one may well exist.", "The bicrystal in which it was searched was distorted even in its grains' middles, so thicker grains may have another form."]}, "run_times": ["r²SCAN relaxation between two leads, in our DFT code (92 atoms): 414 s on 32 vCPUs (AMD EPYC 9755).", "r²SCAN transmission in our DFT code (130 atoms): 14,770 s on 32 vCPUs (Intel Xeon).", "PBEsol transmission in our DFT code (130 atoms): 2,254 s on 32 vCPUs (AMD EPYC).", "LAK transmission in our DFT code (130 atoms): 5,129 s on 32 vCPUs (AMD EPYC).", "PBEsol+SOC transmission in our DFT code (130 atoms): 1,115 s on one H100."]}